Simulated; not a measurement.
{"material": "amorphous Sn₄₀Ga₃₆Zn₂₄ oxide", "family": "amorphous oxide semiconductors", "design": {"base": "Sn", "second": "Ga", "second_percent": 36, "third": "Zn", "third_percent": 24, "fourth": null, "fourth_percent": 0}, "nominal_atomic_percent": {"Ga": 13.95, "O": 61.24, "Sn": 15.5, "Zn": 9.3}, "method": "One cell of this glass, which learned potentials quenched from the melt and DFT then relaxed. One cell's values scatter about the glass's. Springs kept the hot anions from pairing. So fast a quench leaves more disorder than a real glass has, and the composition may really crystallise or unmix. VASP then calculated the cells in r²SCAN+rVV10 at one k-point, without spin. A cell counts as relaxed if no force is over 0.15 eV/Å. A learned potential proposes how the ions follow a strain or a field, and directions in which it slides are pinned. That can leave one cell's modulus a fifth too high. The moduli are Voigt's averages, an upper bound. Neighbours are counted within 1.32 times the cation's usual distance to its three nearest anions, and their means are over the cations. The mean bond length averages each kind of bond's median. The formation energy is from the elements' crystals and molecules, whose runs had their own cutoff and k-meshes, with no correction. The electrons' responses are plain r²SCAN's. The spectrum is of independent electrons on a finer mesh, with the empty bands raised by HSE06's shift. Tauc's line is fitted where α is 30,000 to 200,000 per cm, and no gap is given where it ends well below the cells' lowest transitions. The index is at 633 nm, from ε∞ in a finite field, with that spectrum's dispersion.", "check_against_measurements": {"summary": "Against measurements on dense films and bulk glasses of oxides and oxynitrides, this method's mean error, and its root-mean-square error in a change, were: density 1% low and 5% (45 cases); Young's modulus 18% low and 21% (29 cases); index 1% high and 3% (34 cases); dielectric constant κ 3% low and 37% (76 cases); Tauc gap 13% low and 23% (31 cases, and 1 with no value). Over amorphous materials of all sorts, they were 1% high and 2% for 50 bond lengths, and 1% high and 13% for 53 coordination numbers. No formation energy or thermal conductivity was compared.", "properties": {"density": {"bar": "met", "least_change_taken_as_resolved": "12%"}, "Young's modulus": {"bar": "missed, with an error in a change of 21% (23% among films), against a bar of 11% and 64% for predicting no change", "least_change_taken_as_resolved": "26%"}, "refractive index": {"bar": "missed, with an error in a change of 4.1% among films, against a bar of 3.5% and 19% for predicting no change", "least_change_taken_as_resolved": "7%"}, "dielectric constant κ": {"bar": "missed, with an error in a change of 37% (45% among films), against a bar of 15% and 90% for predicting no change", "least_change_taken_as_resolved": "57%"}, "mean bond length": {"bar": "missed, with an error in a change of 2.7% among films, against a bar of 2% and 22% for predicting no change", "least_change_taken_as_resolved": "4%"}, "mean coordination number": {"bar": "missed, with an error in a change of 13% (15% among films), against a bar of 10% and 69% for predicting no change", "least_change_taken_as_resolved": "17%"}}}, "atoms_in_the_cell": {"Ga": 14, "O": 60, "Sn": 15, "Zn": 9}, "density_g_per_cm3": 6.244, "youngs_modulus_gpa": 148.127, "mean_coordination": 5.342, "mean_bond_length_angstrom": 2.012, "formation_energy_ev_per_atom": -1.827, "bulk_modulus_gpa": 122.766, "shear_modulus_gpa": 57.02, "failures": [], "structure_from_the_learned_potential": {"cubic_cell_side_angstrom": 10.473, "positions_angstrom": {"Ga": [[4.585, 6.492, 1.221], [6.297, 5.179, 3.23], [4.583, 6.352, 8.573], [0.088, 1.748, 6.694], [8.82, 5.298, 0.407], [3.065, 3.755, 2.347], [1.104, 4.466, 6.985], [2.469, 4.577, 9.641], [0.266, 4.507, 2.689], [1.638, 10.275, 9.366], [9.061, 4.707, 5.149], [8.114, 9.702, 5.134], [3.546, 8.644, 6.055], [3.683, 1.824, 0.511]], "O": [[9.403, 3.513, 3.672], [0.354, 0.877, 10.287], [9.349, 1.614, 8.072], [2.874, 5.754, 8.158], [4.397, 2.246, 5.076], [6.71, 8.36, 4.916], [1.372, 0.065, 2.561], [5.194, 7.441, 9.981], [8.835, 4.343, 9.238], [9.973, 6.194, 1.867], [1.903, 7.703, 6.297], [6.671, 3.132, 6.678], [7.337, 4.536, 1.324], [8.458, 9.857, 10.237], [8.152, 5.664, 6.524], [0.087, 5.765, 4.46], [1.541, 2.138, 5.519], [2.328, 10.022, 5.128], [6.824, 1.209, 2.077], [8.512, 6.901, 10.039], [6.195, 9.299, 1.082], [0.707, 8.786, 0.401], [8.223, 2.074, 0.167], [5.959, 9.972, 9.196], [2.515, 4.785, 5.714], [4.31, 5.203, 10.193], [3.674, 2.832, 7.536], [5.426, 5.379, 4.997], [6.033, 6.849, 2.298], [5.369, 2.19, 10.301], [3.624, 7.712, 4.347], [5.724, 5.25, 7.654], [1.463, 3.114, 3.042], [1.518, 0.615, 7.636], [4.67, 10.062, 3.317], [1.144, 7.897, 3.302], [7.985, 5.872, 3.952], [2.034, 5.499, 2.601], [4.399, 10.187, 6.667], [2.591, 3.317, 0.522], [9.432, 8.387, 5.237], [1.386, 6.107, 10.158], [10.032, 3.594, 6.343], [10.399, 8.698, 7.985], [9.957, 0.56, 5.304], [3.126, 0.236, 10.429], [4.618, 4.777, 2.218], [7.832, 10.224, 6.947], [7.245, 7.806, 7.909], [6.635, 3.3, 3.52], [2.668, 8.737, 8.884], [9.564, 1.238, 2.451], [0.204, 6.001, 7.535], [1.159, 3.545, 8.67], [4.787, 7.601, 7.03], [9.976, 3.806, 1.036], [3.973, 2.074, 2.345], [8.841, 8.923, 2.521], [3.275, 7.903, 1.499], [7.069, 0.698, 4.65]], "Sn": [[1.345, 7.139, 1.36], [2.066, 6.394, 4.617], [9.389, 7.312, 3.55], [5.512, 1.484, 3.575], [6.739, 0.688, 0.163], [6.469, 6.746, 6.142], [8.17, 2.762, 2.187], [9.979, 10.103, 1.295], [2.827, 9.3, 3.232], [3.115, 1.227, 6.415], [1.458, 7.283, 8.332], [4.802, 3.893, 6.283], [0.598, 1.484, 3.808], [9.972, 2.698, 9.696], [7.082, 8.257, 10.014]], "Zn": [[6.083, 8.668, 2.982], [7.571, 4.272, 7.881], [9.032, 6.953, 7.935], [0.55, 9.27, 6.043], [5.655, 3.972, 0.48], [4.236, 9.173, 10.187], [6.06, 9.464, 7.335], [7.324, 1.489, 6.43], [9.165, 10.135, 8.401]]}}, "structure_relaxed_by_dft": {"cubic_cell_side_angstrom": 10.462, "positions_angstrom": {"Ga": [[4.583, 6.488, 1.219], [6.292, 5.175, 3.227], [4.566, 6.346, 8.561], [0.088, 1.74, 6.701], [8.818, 5.3, 0.409], [3.068, 3.743, 2.35], [1.117, 4.449, 6.966], [2.466, 4.554, 9.624], [0.27, 4.507, 2.695], [1.625, 10.236, 9.36], [9.049, 4.695, 5.147], [8.126, 9.699, 5.12], [3.544, 8.639, 6.041], [3.676, 1.813, 0.506]], "O": [[9.397, 3.49, 3.675], [0.346, 0.88, 10.274], [9.315, 1.612, 8.067], [2.859, 5.731, 8.127], [4.385, 2.25, 5.074], [6.714, 8.349, 4.908], [1.354, 0.076, 2.566], [5.196, 7.422, 9.971], [8.829, 4.35, 9.225], [9.961, 6.201, 1.86], [1.903, 7.681, 6.279], [6.655, 3.124, 6.686], [7.327, 4.533, 1.321], [8.448, 9.847, 10.237], [8.139, 5.656, 6.516], [0.099, 5.748, 4.447], [1.536, 2.142, 5.517], [2.322, 10.014, 5.119], [6.803, 1.217, 2.065], [8.517, 6.911, 10.036], [6.166, 9.296, 1.079], [0.706, 8.784, 0.398], [8.205, 2.075, 0.157], [5.954, 9.963, 9.179], [2.537, 4.776, 5.689], [4.287, 5.19, 10.18], [3.651, 2.845, 7.537], [5.421, 5.382, 4.995], [6.05, 6.848, 2.281], [5.358, 2.185, 10.26], [3.629, 7.706, 4.324], [5.721, 5.244, 7.653], [1.466, 3.108, 3.048], [1.517, 0.613, 7.632], [4.665, 10.054, 3.324], [1.139, 7.896, 3.293], [7.986, 5.863, 3.941], [2.043, 5.503, 2.586], [4.396, 10.19, 6.654], [2.575, 3.303, 0.528], [9.437, 8.361, 5.243], [1.386, 6.1, 10.14], [10.015, 3.583, 6.339], [10.409, 8.703, 7.99], [9.931, 0.554, 5.299], [3.105, 0.219, 10.434], [4.618, 4.777, 2.221], [7.827, 10.195, 6.94], [7.238, 7.79, 7.912], [6.635, 3.298, 3.535], [2.681, 8.704, 8.867], [9.536, 1.241, 2.45], [0.199, 5.987, 7.513], [1.15, 3.522, 8.657], [4.782, 7.595, 7.022], [9.975, 3.804, 1.034], [3.982, 2.066, 2.343], [8.832, 8.929, 2.538], [3.271, 7.905, 1.486], [7.071, 0.709, 4.65]], "Sn": [[1.343, 7.136, 1.35], [2.077, 6.386, 4.596], [9.379, 7.305, 3.549], [5.512, 1.482, 3.584], [6.727, 0.689, 0.158], [6.466, 6.745, 6.14], [8.151, 2.761, 2.185], [9.964, 10.103, 1.293], [2.821, 9.303, 3.219], [3.108, 1.235, 6.412], [1.453, 7.266, 8.313], [4.793, 3.894, 6.281], [0.574, 1.498, 3.808], [9.956, 2.697, 9.685], [7.07, 8.249, 10.003]], "Zn": [[6.075, 8.659, 2.988], [7.546, 4.274, 7.89], [9.021, 6.936, 7.927], [0.557, 9.262, 6.036], [5.651, 3.964, 0.462], [4.23, 9.156, 10.188], [6.049, 9.462, 7.319], [7.355, 1.494, 6.439], [9.142, 10.12, 8.397]]}}, "run_times": ["melt and quench on the learned potential PET-MAD-S 1.6 (with VASP's single points, to correct its pressure), 6 runs (98 to 103 atoms): 3,058 to 5,945 s each on 16 vCPUs (AMD EPYC).", "r²SCAN+rVV10 relaxation in VASP, 6 runs (98 to 103 atoms): 829 to 3,490 s each on 16 vCPUs (AMD EPYC, Intel Xeon).", "r²SCAN response to a field in VASP, 4 runs (98 to 103 atoms): 1,593 to 3,272 s each on 16 vCPUs (AMD EPYC, Intel Xeon).", "r²SCAN+rVV10 force constants in VASP, 4 runs (98 to 103 atoms): 1,531 to 1,954 s each on 16 vCPUs (AMD EPYC, Intel Xeon).", "r²SCAN+rVV10 elastic constants in VASP, 6 runs (98 to 103 atoms): 1,700 to 4,728 s each on 16 vCPUs (AMD EPYC, Intel Xeon).", "HSE06 levels in VASP, 4 runs (98 to 103 atoms): 311 to 459 s each on 16 vCPUs (AMD EPYC, Intel Xeon).", "r²SCAN optical spectrum in VASP, 4 runs (98 to 103 atoms): 1,838 to 2,865 s each on 16 vCPUs (AMD EPYC)."]}